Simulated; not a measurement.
{"reaction": "Pt(C5Me5)2 → Pt(C5Me5) + C5Me5", "what": "Loss of C5Me5 from bis(pentamethylcyclopentadienyl)platinum as a radical, in the gas", "ligands": {"C5Me5": "pentamethylcyclopentadienyl"}, "about": "Each species is calculated as one uncharged molecule in vacuum, in its lowest form found, whatever its form in a real solid, liquid or vapour. Molecules are chosen to fill series, and some have never been made.", "series": ["Loss of C5Me5 from M(C5Me5)2 as a radical, in the gas", "Loss of X from PtX2 as a radical, in the gas"], "method": {"program": "The DFT code, in Gaussian basis sets, with all electrons and scalar relativity (X2C).", "structures": "Shapes, conformers and spins were searched with the learned potential OrbMol-v2. The lowest few of each spin were then relaxed in PBE0-D3(BJ), which also gave the harmonic vibrations. That used x2c-TZVPPall on C and H, and the energies' basis on other atoms.", "energies": "Single points on those structures, each with a search for lower electronic states, in x2c-TZVPPall (quadruple zeta from K on) with added diffuse functions, and with no counterpoise correction. Open shells are unrestricted, and so is a singlet where that lowers it. Each species has the spin that is lowest in ωB97M-V, which is the main method. ωB97M(2) is a double hybrid. Its second-order term can fail badly for a partly filled d shell, above all in the first row.", "thermal_terms": "An ideal gas at 1 bar, of rigid rotors with PBE0-D3(BJ)'s unscaled harmonic vibrations. The entropy of modes under about 100 cm⁻¹ is damped by Grimme's formula. Only one conformer counts, so entropies and free energies of floppy molecules are rough. All the methods share these terms, and the spin–orbit shift.", "charges_and_bond_orders": "Intrinsic charges and spin populations come from the DFT code's own form of intrinsic atomic orbitals, and bond orders are Wiberg–Mayer indices in similar orbitals.", "spin_orbit_coupling": "Its shift is that of self-consistent two-component PBE0, in a triple-zeta basis with spin–orbit core potentials on heavy atoms. A light degenerate radical has its first-order lowering instead, and a free F, Cl or Br atom has its hydride's shift plus that lowering (an atom's from the DFT code's built-in PBE atom)."}, "check_against_measurements": "This reaction counts as unchecked, as the check had too few cases like it. On 30 measured transition metals' bond enthalpies (nearly all to F, Cl or methyl, and none of them to Zr or Hf), ωB97M-V is off by a mean of 18 kJ/mol (4.8%), and passes the marks that were set beforehand.", "check_of_the_search": "Of 139 random reactions that were searched again, with 2.5 times the effort and other random starts, 0 of 263 species and 2 of 32 saddles came out over 4 kJ/mol lower. The largest fall in a barrier was 41 kJ/mol (13%). The reaction enthalpies moved by a mean of 0.1 kJ/mol (0.04%). That leaves out 1 whose repeat hadn't ended.", "doubts": ["Some of these results are doubtful; see the notes after them."], "products_less_reactants": {"enthalpy_at_298_K_kJ_per_mol": {"ωB97M-V": 341.1, "PBE0-D3(BJ)": 323.0, "r²SCAN-D4": 303.7, "ωB97M(2)": 377.6}, "agreement": "The 4 values agree on its sign. They span 74 kJ/mol, or 22% of ωB97M-V's.", "its_parts_kJ_per_mol": {"ωB97M-V electronic energy": 351.4, "spin–orbit shift": 2.5, "PBE0-D3(BJ) zero-point energy": -15.2, "heating to 298 K": 2.4}, "PBE0-D3(BJ)_entropy_at_298_K_J_per_mol_K": 229, "ωB97M-V_Gibbs_energy_at_1_bar_kJ_per_mol": {"298 K": 273, "500 K": 228, "700 K": 184}, "D3(BJ)_dispersion's_part_of_PBE0's_value_kJ_per_mol": 37.9}, "the_broken_bond_in_PBE0-D3(BJ)": {"ligand": "C5Me5", "binds": "by 3 of its 5 possible donor atoms", "distances_Å": {"Pt–C": [2.107, 2.226, 2.227, 2.758, 2.759]}, "sum_of_those_bonds'_orders": 1.09, "ligand's_intrinsic_charge_e": -0.29, "ligand's_Bader_charge_e": -0.13, "electronic_energy_to_part_the_unrelaxed_fragments_kJ_per_mol": 408, "their_relaxation_afterwards_kJ_per_mol": {"the rest": -37, "the ligand": -37}}, "ceilings_on_the_rate": {"method": "A rough ceiling, as no path was searched: the equilibrium constant, times the rate at which the two products would rejoin if every collision of hard spheres 5 Å across did so, and at most kT/h. A barrier to rejoining, a change of spin or the need to line up makes the real rate lower, perhaps by powers of ten. It's the forward rate alone, in the high-pressure limit, so a small molecule at a reactor's pressure can be far slower, and a surface far faster. The rates aren't checked against measurements, and an error of 10 kJ/mol changes one 8-fold at 300 °C. The methods share their entropies, whose error can be tenfold too, and isn't in the spread.", "200 °C": {"log10_of_the_rate_per_s": {"ωB97M-V": -16.2, "PBE0-D3(BJ)": -14.2, "r²SCAN-D4": -12.1, "ωB97M(2)": -20.3}, "spread_across_methods_in_powers_of_ten": 8.2, "in_ωB97M-V": {"set_by": "the products' parting", "ΔH_kJ_per_mol": 340, "log10_of_the_prefactor_of_exp(−ΔH/RT)_per_s": 21.3}}, "300 °C": {"log10_of_the_rate_per_s": {"ωB97M-V": -9.8, "PBE0-D3(BJ)": -8.1, "r²SCAN-D4": -6.4, "ωB97M(2)": -13.1}, "spread_across_methods_in_powers_of_ten": 6.7, "in_ωB97M-V": {"set_by": "the products' parting", "ΔH_kJ_per_mol": 339, "log10_of_the_prefactor_of_exp(−ΔH/RT)_per_s": 21.1}}, "400 °C": {"log10_of_the_rate_per_s": {"ωB97M-V": -5.2, "PBE0-D3(BJ)": -3.8, "r²SCAN-D4": -2.3, "ωB97M(2)": -8.1}, "spread_across_methods_in_powers_of_ten": 5.7, "in_ωB97M-V": {"set_by": "the products' parting", "ΔH_kJ_per_mol": 338, "log10_of_the_prefactor_of_exp(−ΔH/RT)_per_s": 21.0}}}, "species": [{"species": "Pt(C5Me5)2", "name": "bis(pentamethylcyclopentadienyl)platinum", "formula": "C20H30Pt", "spin": "singlet", "spins_tried": ["singlet", "triplet"], "starts_relaxed": {"by the learned potential": 66, "by DFT, until clearly higher": 3}, "in_PBE0-D3(BJ)": {"bonds_to_the_centre": [{"ligand": "C5Me5", "count": 2, "binds": "by 3 of its 5 possible donor atoms", "distances_Å": {"Pt–C": [2.107, 2.226, 2.227, 2.758, 2.759]}, "sum_of_those_bonds'_orders": 1.09, "ligand's_intrinsic_charge_e": -0.29}], "angles_degrees": {"C5Me5–Pt–C5Me5": [180]}, "centre's_charge_e": {"intrinsic": 0.58, "Bader": 0.25}, "dipole_moment_D": 0.01, "highest_filled_level_eV": -4.51, "orbital_gap_eV": 3.63, "zero_point_energy_kJ_per_mol": 1162.8, "entropy_at_298_K_J_per_mol_K": 708, "strongest_harmonic_infrared_bands_[cm⁻¹,km/mol]": [[1479, 50], [3027, 499], [3076, 69], [3100, 54], [3134, 147]], "atoms_Å": "Pt 0.000 0.000 0.000; C -1.453 1.923 2.203; C -0.399 0.888 2.002; C -0.398 -0.407 2.699; C -1.591 -0.950 3.397; C 0.789 -1.026 2.436; C 1.208 -2.409 2.779; C 1.578 -0.143 1.565; C 3.005 -0.403 1.215; C 0.927 1.132 1.516; C 1.532 2.445 1.157; H -1.343 2.747 1.499; H -2.452 1.503 2.067; H -1.409 2.339 3.216; H -1.383 -1.917 3.855; H -1.942 -0.276 4.183; H -2.425 -1.087 2.701; H 2.185 -2.426 3.270; H 0.493 -2.893 3.444; H 1.295 -3.028 1.880; H 3.362 0.292 0.456; H 3.650 -0.300 2.095; H 3.139 -1.415 0.828; H 2.319 2.332 0.411; H 1.975 2.918 2.041; H 0.789 3.130 0.750; C -1.524 -2.449 -1.163; C -0.922 -1.134 -1.518; C 0.402 -0.884 -2.004; C 1.461 -1.915 -2.206; C 0.398 0.411 -2.698; C 1.588 0.959 -3.397; C -0.791 1.026 -2.434; C -1.214 2.408 -2.774; C -1.578 0.139 -1.564; C -3.006 0.394 -1.217; H -2.312 -2.340 -0.417; H -1.963 -2.922 -2.048; H -0.778 -3.133 -0.756; H 1.418 -2.330 -3.219; H 2.458 -1.491 -2.069; H 1.353 -2.740 -1.502; H 1.940 0.288 -4.186; H 2.424 1.095 -2.702; H 1.378 1.926 -3.852; H -0.498 2.898 -3.433; H -2.189 2.423 -3.270; H -1.308 3.024 -1.873; H -3.361 -0.304 -0.458; H -3.145 1.404 -0.828; H -3.650 0.290 -2.097"}}, {"species": "Pt(C5Me5)", "name": "(pentamethylcyclopentadienyl)platinum", "formula": "C10H15Pt", "spin": "doublet", "⟨S²⟩_in_ωB97M-V": 0.782, "spins_tried": ["doublet", "quartet"], "starts_relaxed": {"by the learned potential": 50, "by DFT, until clearly higher": 3}, "in_PBE0-D3(BJ)": {"bonds_to_the_centre": [{"ligand": "C5Me5", "count": 1, "binds": "by 2 of its 5 possible donor atoms", "distances_Å": {"Pt–C": [2.059, 2.059, 2.848, 2.848, 3.235]}, "sum_of_those_bonds'_orders": 1.55, "ligand's_intrinsic_charge_e": 0.01}], "centre's_charge_e": {"intrinsic": -0.01, "Bader": -0.11}, "centre's_intrinsic_spin_population": 0.33, "dipole_moment_D": 1.11, "highest_filled_level_eV": -4.96, "orbital_gap_eV": 2.76, "zero_point_energy_kJ_per_mol": 577.1, "entropy_at_298_K_J_per_mol_K": 496, "strongest_harmonic_infrared_bands_[cm⁻¹,km/mol]": [[1044, 53], [1495, 28], [3024, 120], [3034, 44], [3138, 49]], "atoms_Å": "Pt 0.000 0.000 0.000; C -1.740 2.071 1.367; C -1.806 0.845 0.512; C -2.710 -0.254 0.838; C -3.108 -0.597 2.224; C -3.087 -0.905 -0.342; C -3.927 -2.134 -0.418; C -2.448 -0.294 -1.427; C -2.520 -0.689 -2.854; C -1.638 0.819 -0.942; C -1.373 2.014 -1.802; H -2.712 2.580 1.376; H -0.991 2.773 1.005; H -1.490 1.819 2.399; H -3.658 0.225 2.696; H -3.736 -1.486 2.263; H -2.228 -0.782 2.847; H -4.476 -2.187 -1.359; H -4.659 -2.172 0.389; H -3.315 -3.040 -0.347; H -2.935 0.116 -3.469; H -3.134 -1.576 -3.003; H -1.523 -0.902 -3.250; H -0.724 2.732 -1.302; H -0.894 1.727 -2.739; H -2.314 2.519 -2.051"}}, {"species": "C5Me5", "name": "pentamethylcyclopentadienyl radical", "formula": "C10H15", "smiles": "C[C]1C(C)=C(C)C(C)=C1C", "spin": "doublet", "⟨S²⟩_in_ωB97M-V": 0.767}], "notes_on_the_results": {"doubts": ["The reaction energy by ωB97M(2) lies 36 kJ/mol outside the range of ωB97M-V, PBE0-D3(BJ) and r²SCAN-D4. Either side may be wrong, as where one determinant describes a species badly."]}, "run_times": ["search over shapes, conformers and spins, with the learned potential OrbMol-v2, 3 runs (25 to 51 atoms): 55 to 543 s each on 4 vCPUs (AMD EPYC, Intel Xeon).", "PBE0-D3(BJ) relaxations and vibrations, in the DFT code (51 atoms): 1,191 s on 32 vCPUs (AMD EPYC).", "single points in four functionals, with PBE0's charges and bond orders, in the DFT code (51 atoms): 602 s on 32 vCPUs (Intel Xeon).", "PBE0-D3(BJ) relaxations and vibrations, in the DFT code (26 atoms): 1,438 s on 16 vCPUs (AMD EPYC).", "single points in four functionals, with PBE0's charges and bond orders, in the DFT code (26 atoms): 495 s on 16 vCPUs (AMD EPYC).", "PBE0-D3(BJ) relaxations and vibrations, in the DFT code (25 atoms): 180 s on 8 vCPUs (AMD EPYC).", "single points in four functionals, with PBE0's charges and bond orders, in the DFT code (25 atoms): 133 s on 8 vCPUs (AMD EPYC).", "PBE0 single points without and with spin–orbit coupling, in the DFT code (51 atoms): 80 s on 16 vCPUs (AMD EPYC).", "PBE0 single points without and with spin–orbit coupling, in the DFT code, 2 runs (25 to 26 atoms): 63 to 327 s each on 8 vCPUs (AMD EPYC).", "PBE0-D3(BJ) single points of the two unrelaxed fragments, in the DFT code (26 atoms): 48 s on 16 vCPUs (AMD EPYC)."]}